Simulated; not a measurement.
{"formula": "HfCu5Au6", "space_group": "Immm", "property": "plasma frequency and Fermi velocity", "method": {"name": "r²SCAN", "program": "The DFT code and BoltzTraP2 26.3.1", "known_error": "In our tests on 28 metals, its plasma frequencies missed the measured ones by 13% in the median and were mostly too high, most of all in the magnets Fe and FeSn, at 1.7 and 2.6 times the measured."}, "notes": ["BoltzTraP2 interpolated the bands from 1272 irreducible k-points. The sums over the Fermi surface are at 300 K, without spin–orbit coupling. The plasma frequency is Drude's, unscreened. All electrons are taken to have one mean free path λ, which isn't calculated. Correlations that make electrons heavier are left out."], "structure": {"cell": {"a": 4.34, "b": 6.617, "c": 12.81}, "sites": [["Hf", "2a", 0, 0, 0], ["Cu", "2d", 0.5, 0, 0.5], ["Cu", "4i", 0, 0, 0.3292], ["Cu", "4j", 0.5, 0, 0.1553], ["Au", "4h", 0, 0.2287, 0.5], ["Au", "8l", 0, 0.2593, 0.172]], "relaxed_in": "r²SCAN", "starting_structure": "a calculated one from the Alexandria database"}, "values": {"plasma_frequency_eV": 5.12, "rms_fermi_velocity_1e5_m_per_s": 7.22, "resistivity_times_mean_free_path_1e-16_ohm_m2": 14.2, "lowest_plasma_frequency_eV": 3.66, "highest_plasma_frequency_eV": 5.9, "resistivity_times_mean_free_path_along_best_axis_1e-16_ohm_m2": 11.4, "resistivity_times_mean_free_path_along_worst_axis_1e-16_ohm_m2": 25.9}, "ground_state": {"method": "r²SCAN", "program": "dft", "energy_above_hull_meV_per_atom": 55, "magnetic_order": "none"}, "notes_on_the_results": {"notes": ["The plasma frequency is 5.90 eV along b, 5.52 along a and 3.66 along c, with a root mean square of 5.12. On their own k-mesh, these sums have 0.29 states per eV and atom at the Fermi level.", "The resistivity times λ is 11.4 × 10⁻¹⁶ Ω m² along b, 11.8 along a and 25.9 along c, with a harmonic mean of 14.2."]}, "run_times": {"this_property": ["r²SCAN single point with band energies, 8 runs (12 atoms, 243 k-points): from 12 s (bands at 77 k-points) to 54 s (bands at 454 k-points) on 16 vCPUs (Intel Xeon), summing to 4.2 min.", "BoltzTraP2, band interpolation and Boltzmann transport, 4 runs (12 atoms, 6 bands): from 7 s (188 irreducible k-points) to 18 s (1,272 irreducible k-points) on 4 vCPUs (Intel Xeon), summing to 45 s.", "Together these used 70 vCPU-minutes."]}}